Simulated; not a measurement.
{"formula": "SmCo3P2", "space_group": "Pmmn", "property": "magnetic ground state among collinear orders", "method": {"name": "r²SCAN", "program": "our DFT code", "known_error": "On metals of V to Ni other than oxides and halides in our tests, it told rightly whether a magnet has a net moment or is an antiferromagnet in 82 of 96, made strong magnets' net moments 14% too large on average, and gave moments to 13 of 22 that have no magnetic order. Its competing phases and elements may have used any of our builds. Put on one zero, their energies agreed within 0.13 meV per atom in nine of ten, but about one magnetic run in fifty ended in another state."}, "notes": ["The moments are spins alone, and a site's is that within a sphere whose radius is about 0.4 of its atom's shortest bond.", "A label such as Co1 counts that element's sites, in the structure's order.", "The polarisation is averaged over about 0.1 eV.", "Moments that are too large can reverse the polarisation's sign, as they do in iron.", "Sm is calculated as trivalent, with its 4f electrons held in the core, so their moment and levels are left out. Its PAW file is pslibrary's, regenerated with an added f projector that was set by agreement with VASP.", "r²SCAN puts the magnetic metals Cr, Fe and Co too low in energy beside many of their compounds, so one that has been made can seem unstable, most of all where that element is among its competing phases.", "In our tests r²SCAN made most magnetic metals' net moments too large, a few by over half. A weak moment can be several times too large, and even a large one may not be real."], "caution": "Some of these results are doubtful; see the notes after them.", "values": {"magnetic_order_without_4f_moments": "ferrimagnetic", "kind_of_order_is_decided_in_this_method": true, "net_moment_without_4f_moments_μB_per_formula_unit": 1.25, "magnetisation_without_4f_moments_T": 0.18, "site_moments_without_4f_moments_μB": {"Co1": 0.23, "Co2": 1.52, "Co3": -0.52, "Co4": 0.94, "Co5": 0.45, "Co6": 0.03}, "spin_polarisation_at_fermi_level_percent_without_4f_moments": 34, "list_of_orders": [{"order": "parallel spins on Co2 and Co4 with Co3 opposed", "energy_meV_per_magnetic_atom": 0}, {"order": "spins opposed in none of the Co4–Co4 pairs at 2.45 Å, none of the Co4–Co5 pairs at 2.71 Å, none of the Co5–Co5 pairs at 2.73 Å, none of the Co2–Co4 pairs at 2.78 Å and all of the Co2–Co2 pairs at 6.69 Å", "energy_meV_per_magnetic_atom": 10.5}, {"order": "spins opposed in none of the Co4–Co4 pairs at 2.45 Å, none of the Co4–Co5 pairs at 2.71 Å, all of the Co5–Co5 pairs at 2.73 Å, none of the Co2–Co4 pairs at 2.78 Å and none of the Co2–Co2 pairs at 6.69 Å", "energy_meV_per_magnetic_atom": 11.4}, {"order": "spins opposed in all of the Co4–Co4 pairs at 2.45 Å, half of the Co4–Co5 pairs at 2.71 Å, half of the Co5–Co5 pairs at 2.73 Å, half of the Co2–Co4 pairs at 2.78 Å and half of the Co2–Co2 pairs at 6.69 Å", "energy_meV_per_magnetic_atom": 53}]}, "structure": {"origin_choice": 2, "cell": {"a": 3.741, "b": 10.478, "c": 12.243}, "sites": [["Sm", "2a", 0.25, 0.25, 0.0199], ["Sm", "4e", 0.25, 0.0662, 0.2934], ["Co", "2a", 0.25, 0.25, 0.4861], ["Co", "2b", 0.25, 0.75, 0.348], ["Co", "2b", 0.25, 0.75, 0.7966], ["Co", "4e", 0.25, 0.1329, 0.7872], ["Co", "4e", 0.25, 0.5473, 0.0706], ["Co", "4e", 0.25, 0.5835, 0.5046], ["P", "2b", 0.25, 0.75, 0.1608], ["P", "2b", 0.25, 0.75, 0.6164], ["P", "4e", 0.25, 0.0973, 0.6037], ["P", "4e", 0.25, 0.556, 0.8866]], "relaxed_in": "r²SCAN", "starting_structure": "a calculated one from the Materials Project"}, "ground_state": {"method": "r²SCAN", "program": "our DFT code", "energy_above_hull_meV_per_atom": 16}, "notes_on_the_results": {"notes": ["By their coarse meshes of k-points, the list's energies can be several meV off.", "Spins are parallel out to 3.74 Å, and opposed in all of the Co3–Co4 pairs at 4.01 Å and in none of the Co4–Co4 pairs at 4.47 Å. That leaves out the Co atoms with smaller moments.", "This is the lowest state found from 64 collinear starts. The list's distances and energies, per magnetic atom, are from rougher runs with fewer k-points, on the structure relaxed from parallel spins. With the two compared states relaxed and with the full k-points, the best other state whose large spins aren't parallel (spins opposed in none of the Co4–Co4 pairs at 2.45 Å, none of Co4–Co5 at 2.71 Å, all of Co5–Co5 at 2.73 Å, none of Co2–Co4 at 2.78 Å and none of Co2–Co2 at 6.69 Å) lies 7.0 meV per magnetic atom higher. The list leaves out further states, from +14.5 up. The atoms that count as magnetic here are 4/9 of the Co."]}}